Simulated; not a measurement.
{"formula": "HgCdZnF6", "space_group": "P-31c", "property": "orbital make-up of the electronic states", "method": {"name": "r²SCAN, with Löwdin's projections of the states", "program": "our DFT code", "known_error": "In our tests on 61 crystals, our DFT code and VASP agreed within 0.05 eV on a centre and 1 point on a share nine times in ten, but another choice of orbitals often changes a share by 10 to 60% of itself, and typically moves a centre by 0.1 eV, or by 0.3 for an early metal's d and 0.7 for a metal's p."}, "notes": ["Our DFT code projects the states on free atoms' orbitals, made orthogonal by Löwdin's method, and our own script averages over energy, so counts and shares are approximate.", "A shell's centre is the mean energy of the middle 80% of its filled states, over all its element's atoms, and its marks are the means around their 10% and 90% points. Its count includes its share of the bonds, so a formally empty shell has one too.", "What a shell has below the lowest energy that is counted, as in the 2s bands of N, O and F, is left out, so its count can be short.", "In our tests against measurement (in arXiv:1505.05245 and arXiv:2007.11150), r²SCAN put the d states of Zn and Cd 1.6 to 3.2 eV too high.", "The shares of the highest filled and the lowest empty state are means over any states that are degenerate with them. Those within 0.3 eV can differ, since a flatter band nearby can outweigh that state.", "These states are calculated without spin–orbit coupling, which would split Hg 5d.", "The remaining notes are on the crystal's structure and ground state.", "The gap of a halide in r²SCAN is typically 25 to 35% too narrow, by our tests.", "With spin–orbit coupling a gap in r²SCAN is usually too narrow, so it needn't be nearer the real one than the gap without."], "caution": "Some of these results are doubtful; see the notes after them.", "structure": {"cell": {"a": 5.623, "c": 9.17}, "sites": [["Hg", "2c", "1/3", "2/3", 0.25], ["Cd", "2b", 0, 0, 0], ["Zn", "2d", "2/3", "1/3", 0.25], ["F", "12i", 0.0378, 0.3564, 0.6295]], "relaxed_in": "r²SCAN", "starting_structure": "a calculated one from the Alexandria database"}, "values": {"filled_shells": {"Hg 5d": {"electrons_per_atom": 9.9, "centre_eV": -3.58, "lower_mark_eV": -4.9, "upper_mark_eV": -0.8}, "Cd 4d": {"electrons_per_atom": 10.0, "centre_eV": -5.15, "lower_mark_eV": -5.9, "upper_mark_eV": -2.8}, "Zn 3d": {"electrons_per_atom": 10.0, "centre_eV": -2.72, "lower_mark_eV": -4.3, "upper_mark_eV": -0.6}, "F 2p": {"electrons_per_atom": 5.8, "centre_eV": -2.34, "lower_mark_eV": -4.8, "upper_mark_eV": -0.5}}, "shares_within_0.3_eV_of_the_valence_band_top_percent": {"F 2p": 64, "Zn 3d": 16, "Hg 5d": 15, "Cd 4d": 4, "the rest": 1}, "shares_within_0.3_eV_of_the_conduction_band_bottom_percent": {"F 2p": 9, "the rest": 91}, "shares_of_the_highest_filled_state_percent": {"F 2p": 62, "Zn 3d": 29, "Cd 4d": 7, "Hg 5d": 1, "the rest": 1}, "shares_of_the_lowest_empty_state_percent": {"F 2p": 6, "the rest": 93}}, "ground_state": {"method": "r²SCAN", "program": "our DFT code", "energy_above_hull_meV_per_atom": 53, "magnetic_order": "none"}, "notes_on_the_results": {"notes": ["Energies are from the valence-band top, and states are counted down to −12 eV, or −17 for Hg 5d, Cd 4d and Zn 3d. A shell may have gaps between its marks, so its centre is a mean and needn't be a level. Weight in a distant band can pull a mark far out, and the centre too.", "The rest of the states lies in shells that aren't named, such as most elements' outer s, or in no orbital, as between the atoms. At the conduction-band bottom it is so large that the named shells are a poor description. Most metals' empty p shells aren't projected on, so their neighbours' counts and shares take in part of that weight."]}, "run_times": {"this_property": ["Our DFT code, r²SCAN single point with density of states (18 atoms, 75 k-points, 864-point k-mesh for the density of states): 26 s on 16 vCPUs (Intel Xeon)."]}}